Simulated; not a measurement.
{"formula": "Ce(SeO3)2", "space_group": "P2_1/c", "property": "refractive index and optical absorption", "method": {"name": "r²SCAN by independent particles, moved to HSE06's gap, without excitons, local fields, phonons or spin–orbit coupling", "program": "dft", "known_error": "In our tests on 54 crystals with direct gaps over 1.2 eV, it missed the refractive index measured below the gap by 3% on average, while Abbe numbers were about a quarter too high, and absorption near the edge was often only half the measured."}, "notes": ["Local fields, which are strong in a molecule or a molecular ion, would lower the index most along its bonds, and can halve the birefringence. r²SCAN misplaces the f levels of Ce, so the transitions from or to them are unreliable.", "The onsets share the error of HSE06's gap. In our three tests on gaps that end in an empty f level, HSE06 without spin–orbit coupling lay 0 to 1.1 eV above the measured optical gap.", "Coordinates of k are in the reciprocal axes of the conventional cell.", "The remaining notes are on the crystal's structure and ground state.", "The gap in r²SCAN is typically 20 to 30% too narrow, by our tests."], "caution": "Some of these results are doubtful; see the notes after them.", "values": {"refractive_index_at_long_wavelengths": 2.13, "electronic_permittivity": 4.53, "refractive_index_at_589_nm": 2.3, "refractive_index_at_589_nm_by_polarisation": {"nearly perpendicular to the ab plane": 2.24, "at 4° from a": 2.31, "along b": 2.35}, "birefringence_at_long_wavelengths": 0.086, "birefringence_at_589_nm": 0.107, "abbe_number": null, "onset_of_direct_absorption_at_1_per_μm_eV": 2.71, "onset_above_band_gap_eV": 0.08, "onset_of_direct_absorption_at_10_per_μm_eV": 2.89, "direct_absorption_at_589_nm_per_μm": 0, "efficiency_of_an_ideal_solar_cell_0.5_μm_thick_by_direct_absorption_percent": 8.5}, "structure": {"cell": {"a": 7.079, "b": 10.745, "c": 8.638, "beta": 125.59}, "sites": [["Ce", "4e", 0.247, 0.0962, 0.4875], ["Se", "4e", 0.1891, 0.7154, 0.9283], ["Se", "4e", 0.2843, 0.0725, 0.0688], ["O", "4e", 0.0041, 0.6011, 0.9095], ["O", "4e", 0.0534, 0.7431, 0.1988], ["O", "4e", 0.1558, 0.0873, 0.1852], ["O", "4e", 0.3861, 0.6062, 0.9579], ["O", "4e", 0.4117, 0.2155, 0.1166], ["O", "4e", 0.4775, 0.0187, 0.7865]], "relaxed_in": "r²SCAN", "starting_structure": "a calculated one from the Materials Project"}, "ground_state": {"method": "r²SCAN", "program": "dft", "energy_above_hull_meV_per_atom": 0, "magnetic_order": "none"}, "notes_on_the_results": {"notes": ["Every transition is moved up by 1.16 eV, which makes the least direct gap 2.64 eV, as in HSE06. That is also its band gap, to within 0.02 eV.", "The transition across r²SCAN's least direct gap, at the zone-boundary point k = (0.5, 0, 0), is forbidden or nearly so: its Kane energy 2|p|²/m is under 0.01 eV. No transition at that point up to 3.0 eV higher has a mean Kane energy of 1 eV.", "The polarisations' onsets lie close together: their spread, from where one reaches 1 per μm to where all do, is 0.06 eV.", "Up to 10 eV, the mean ε₂, smoothed by 0.1 eV, has peaks of 4.3 at 3.3 eV and 4.5 at 8.1 eV.", "The mean index rises by 0.2335 from 656 to 486 nm, for an Abbe number of 5.6, which doesn't count, since the crystal absorbs at or near those wavelengths.", "Sunlight (AM1.5G) offers 4.7 mA/cm² above the band gap of 2.63 eV, of which a film 500 nm thick on a mirror, with no reflection at its front, absorbs 4.0. With only the radiative loss of a perfect absorber with that gap, a film's efficiency would be 8.5%.", "Spin–orbit coupling, which is left out, narrows the least direct gap by 0.12 eV, and may move the onsets by as much.", "The remaining notes are on the crystal's structure and ground state.", "Learned potentials relaxed some other structures of this formula and put them higher, and DFT didn't calculate them, so one may still be lower."]}, "run_times": {"this_property": ["HSE06 single point with band energies (36 atoms, 32 k-points, bands at 2 k-points): 8.8 min on 32 vCPUs (AMD EPYC).", "r²SCAN single point with independent-particle optics (36 atoms, 32 k-points, 320 bands, k·p interpolation between the k-points): 50 s on 16 vCPUs (AMD EPYC).", "r²SCAN single point with independent-particle optics (36 atoms, 32 k-points, 1 k-point for the optics, 95 empty bands): 43 s on 16 vCPUs (AMD EPYC).", "Together these used 5.1 vCPU-hours."]}}